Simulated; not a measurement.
{"material": "amorphous SiO₂/largely crystalline HfO₂ with an oxide layer of 75% Zr and 25% Pr", "family": "dipole layers between amorphous silica and largely crystalline hafnia", "design": {"dopant": "Pr", "codopant": "Zr", "share": 75}, "added_cations_1e14_per_cm2": {"Pr": 1.81, "Zr": 5.44}, "method": "Learned potentials made this structure. NEP89 quenched the two films, and PET-MAD relaxed them, and then, with every mass set to 25 u, melted the middle of the stack at 5000 K, held it at 3200 K for 4.5 ps, cooled it to 1400 K in 9 ps and then to 100 K, and relaxed it. r²SCAN in our DFT code at 500 eV (PAW, Γ point, dipole correction) then relaxed it for up to 12 steps, towards 0.12 eV/Å. Atoms tagged 0 stayed where the potentials put them, and those tagged 2 moved as one body. The undoped stacks' and crystalline oxides' values were calculated beforehand in our DFT code, with the same PAW files. A threshold shift is the vacuum step of a blank, which is the same stack with a layer of HfO₂, less this stack's. The learned potential is poor for open 4f shells, so it melted La in place of Pr, and only the DFT relaxation tells the two apart. There Pr is trivalent, with its 4f electrons held in the core, so their levels are left out of the gap.", "check_against_measurements": "This method missed its check: for six elements, differences between mean shifts were 0.32 V off, where 0.25 was allowed and predicting no change gives 0.44. That supports a large change's direction, and not its size. The other quantities are unchecked. No measured shift was compared for Pr. No measured shift was compared for Zr.", "limits": "There is no silicon channel, gate metal or fixed charge, and the layer was put at the interface by hand. The potentials have no explicit long-range electrostatics. PET-MAD's energies favour large dipoles more than r²SCAN's do, so it probably exaggerates differences between layers. The slab's free faces can set its gap. The melt's height is fixed by an assumed volume for each oxide, which the added thickness mostly repeats.", "note": "This is one small glass. Its step scatters from glass to glass by 0.6 to 1.2 V, depending on the layer, so only the mean of many is a prediction. A state's shares are as our DFT code divides it among the atoms, and another division would give other shares.", "caution": "Some of these results are doubtful; see the notes after them.", "zero_of_the_shifts": "The blank only adds HfO₂ to HfO₂, which should shift nothing, yet its vacuum step lies 0.26 ± 0.05 V from that of the stack with no layer, for an unknown cause. So the zero of these shifts is unsure by about that much, and those from the blank were mostly more negative than the measured ones.", "threshold_shift_of_all_cells_V": {"mean": -0.261, "standard_error": 0.068, "cells": 128, "mean_from_the_stack_with_no_layer": 0.004}, "r2SCAN": {"vacuum_step_hafnia_less_silica_eV": -1.747, "slab_gap_eV": 4.358, "highest_filled_state_shares": {"O": 0.95, "Si": 0.03, "Hf": 0.0, "Zr": 0.02, "Pr": 0.01}, "lowest_empty_state_shares": {"O": 0.37, "Si": 0.0, "Hf": 0.24, "Zr": 0.32, "Pr": 0.07}, "threshold_shift_V": 0.365, "largest_force_left_eV_per_angstrom": 0.083, "dopants": {"Pr": {"effective_coordination_number": 4.42, "oxygen_bond_angstrom": 2.347, "share_of_its_oxygens_on_Si": 0.33, "share_of_its_oxygens_on_Hf": 0.56}, "Zr": {"effective_coordination_number": 5.14, "oxygen_bond_angstrom": 2.07, "share_of_its_oxygens_on_Si": 0.24, "share_of_its_oxygens_on_Hf": 0.68}}, "Si_O_Si_bridges": 43, "oxygens_on_one_Si": 10, "O_O_bonds": 0}, "structure_from_the_learned_potentials": {"cell_angstrom": [10.5, 10.5, 29.0], "elements": "O O O O O O O O Si O Si O O O Si O Si O O Si O Si O O Si Si Si O O O Si O O O Si O Si O O O Si O O O O O O O O Si Si Si Si O Si O O O O Si O O Si O Si O Si O O O Si Si Hf O O Hf Hf O O O O Hf O O O O O Hf O Hf O O O O Hf O O Hf O Hf O Hf O O O O O O Hf O O O O Hf Hf Hf O Hf O O Hf O O O Hf O Hf O O O Hf Hf O O Hf O Hf O O O Hf O Hf O O O Zr O O O Pr Zr Zr O O Zr O O O O O O O Zr Zr O Pr", "tags": "00101010110110110010100000011110010101010110100010100010111100111010101121212222121221211112112121121212221122221211212211212212212211211112121111111111111111111111111", "positions_angstrom": [[5.346, 7.885, 5.377], [6.791, 5.822, 5.778], [6.288, 0.442, 10.077], [0.037, 2.566, 6.593], [5.869, 5.615, 11.788], [3.437, 4.273, 8.012], [8.511, 6.118, 12.077], [1.665, 0.792, 5.625], [1.587, 10.237, 12.086], [7.95, 0.96, 12.046], [1.586, 2.216, 6.387], [7.388, 4.885, 9.901], [0.014, 0.156, 11.949], [2.336, 8.826, 7.124], [7.348, 10.117, 9.167], [1.65, 3.422, 9.835], [7.77, 0.373, 6.226], [4.191, 5.452, 5.754], [7.732, 3.642, 12.284], [1.474, 7.513, 7.6], [6.339, 3.314, 14.408], [8.383, 5.905, 6.047], [7.542, 0.557, 7.821], [5.347, 9.317, 7.574], [9.937, 8.491, 5.837], [5.214, 8.133, 8.688], [2.143, 9.734, 5.762], [2.741, 6.776, 11.605], [5.16, 1.328, 12.176], [4.104, 8.184, 9.812], [9.3, 0.808, 11.096], [5.153, 6.782, 7.773], [8.458, 3.424, 7.913], [3.553, 3.368, 12.368], [2.932, 2.97, 8.827], [2.562, 0.999, 11.855], [5.375, 6.476, 6.176], [6.33, 9.44, 12.321], [8.534, 5.994, 7.672], [1.912, 9.184, 10.91], [9.028, 3.075, 6.415], [8.692, 2.294, 14.819], [9.944, 4.751, 9.562], [8.937, 9.77, 5.927], [9.263, 8.848, 14.245], [9.098, 7.178, 5.301], [3.725, 9.862, 5.321], [1.899, 6.135, 6.82], [8.808, 10.254, 9.933], [8.52, 4.809, 8.783], [6.417, 0.444, 11.683], [2.922, 4.879, 6.581], [5.168, 9.394, 5.945], [10.449, 7.977, 7.292], [8.913, 1.786, 16.363], [0.84, 8.941, 5.058], [6.772, 8.55, 9.255], [9.847, 2.236, 10.539], [10.157, 0.704, 16.44], [0.185, 3.649, 10.498], [6.382, 10.398, 5.512], [2.355, 1.893, 7.774], [2.611, 7.808, 10.418], [3.944, 2.315, 9.918], [7.872, 3.41, 13.921], [8.192, 1.866, 5.718], [3.792, 2.031, 11.552], [2.261, 3.598, 5.79], [1.728, 7.265, 9.162], [8.988, 4.465, 5.563], [9.732, 5.362, 12.95], [7.306, 5.055, 11.511], [3.955, 2.486, 23.517], [6.822, 0.602, 20.226], [2.666, 4.239, 23.887], [5.49, 7.708, 18.632], [1.289, 4.238, 22.417], [0.167, 9.488, 22.12], [7.947, 5.981, 21.926], [7.941, 9.483, 21.925], [6.191, 4.307, 16.736], [3.952, 9.486, 23.517], [7.694, 0.792, 16.806], [5.42, 5.987, 22.119], [5.106, 7.736, 23.938], [6.832, 4.277, 20.321], [2.693, 9.486, 21.934], [2.78, 5.697, 16.513], [4.924, 0.937, 16.338], [0.259, 4.23, 18.255], [6.498, 2.465, 18.55], [7.911, 7.734, 23.878], [4.109, 0.846, 19.562], [5.319, 7.374, 16.544], [1.288, 7.739, 22.418], [9.325, 7.728, 20.066], [2.66, 0.736, 23.888], [2.967, 9.551, 19.778], [9.689, 5.986, 18.281], [3.957, 5.986, 23.515], [3.798, 4.479, 15.26], [6.54, 4.237, 22.412], [1.334, 2.378, 18.327], [10.352, 7.738, 23.942], [5.108, 4.236, 23.939], [2.663, 7.739, 23.89], [9.219, 2.873, 17.568], [1.749, 6.376, 18.2], [9.2, 9.486, 23.509], [2.697, 5.99, 21.933], [0.17, 2.488, 22.12], [5.416, 9.488, 22.122], [4.048, 4.231, 20.179], [9.202, 2.487, 23.51], [5.712, 0.589, 18.244], [0.353, 0.614, 18.47], [5.103, 0.737, 23.941], [5.516, 4.3, 18.737], [7.91, 0.739, 23.874], [10.35, 0.737, 23.938], [0.248, 7.761, 18.532], [6.796, 7.785, 20.286], [7.913, 4.239, 23.887], [4.064, 7.768, 20.053], [6.533, 0.738, 22.409], [7.944, 2.495, 21.926], [8.136, 9.453, 19.847], [0.172, 5.989, 22.125], [10.354, 4.235, 23.94], [9.298, 4.093, 19.874], [1.287, 0.738, 22.416], [9.202, 5.985, 23.512], [1.782, 9.552, 13.568], [6.803, 9.31, 15.056], [6.536, 7.738, 22.408], [1.525, 7.759, 20.277], [2.877, 6.026, 19.87], [4.029, 3.108, 17.835], [1.574, 9.51, 18.331], [2.695, 2.484, 21.935], [8.293, 5.947, 19.83], [5.417, 2.488, 22.121], [8.086, 2.485, 19.815], [1.506, 4.355, 20.035], [4.182, 5.896, 18.217], [0.17, 8.25, 16.407], [8.643, 9.333, 16.254], [0.084, 4.306, 12.026], [6.411, 6.728, 14.156], [8.198, 7.401, 16.462], [4.493, 9.233, 15.55], [0.771, 8.066, 14.55], [6.81, 6.161, 16.036], [8.844, 4.735, 14.235], [9.455, 9.427, 18.247], [2.891, 2.551, 19.679], [2.613, 7.26, 15.28], [4.313, 9.35, 18.013], [1.623, 0.704, 20.266], [1.202, 4.563, 16.525], [6.804, 6.038, 18.417], [9.348, 0.88, 19.79], [6.83, 9.324, 18.228], [4.967, 2.988, 15.883], [7.443, 8.289, 13.475], [0.232, 6.446, 13.56], [3.976, 5.446, 12.92]]}, "structure_after_r2SCAN": {"cell_angstrom": [10.5, 10.5, 29.0], "elements": "O O O O O O O O Si O Si O O O Si O Si O O Si O Si O O Si Si Si O O O Si O O O Si O Si O O O Si O O O O O O O O Si Si Si Si O Si O O O O Si O O Si O Si O Si O O O Si Si Hf O O Hf Hf O O O O Hf O O O O O Hf O Hf O O O O Hf O O Hf O Hf O Hf O O O O O O Hf O O O O Hf Hf Hf O Hf O O Hf O O O Hf O Hf O O O Hf Hf O O Hf O Hf O O O Hf O Hf O O O Zr O O O Pr Zr Zr O O Zr O O O O O O O Zr Zr O Pr", "tags": "00101010110110110010100000011110010101010110100010100010111100111010101121212222121221211112112121121212221122221211212211212212212211211112121111111111111111111111111", "positions_angstrom": [[5.346, 7.885, 5.377], [6.791, 5.822, 5.778], [6.261, 0.527, 10.002], [0.037, 2.566, 6.593], [5.826, 5.908, 11.554], [3.437, 4.273, 8.012], [8.46, 6.214, 11.923], [1.665, 0.792, 5.625], [1.601, 10.408, 11.999], [7.898, 1.013, 12.01], [1.586, 2.216, 6.387], [7.306, 4.917, 9.784], [0.005, 0.238, 11.912], [2.336, 8.826, 7.124], [7.322, 10.133, 9.158], [1.631, 3.423, 9.83], [7.77, 0.373, 6.226], [4.191, 5.452, 5.754], [7.581, 3.778, 12.115], [1.474, 7.513, 7.6], [6.182, 3.491, 14.207], [8.383, 5.905, 6.047], [7.542, 0.557, 7.821], [5.347, 9.317, 7.574], [9.937, 8.491, 5.837], [5.214, 8.133, 8.688], [2.143, 9.734, 5.762], [2.634, 7.05, 11.688], [5.137, 1.421, 12.149], [4.09, 8.218, 9.795], [9.26, 0.851, 11.074], [5.153, 6.782, 7.773], [8.458, 3.424, 7.913], [3.619, 3.551, 12.28], [2.932, 2.97, 8.827], [2.523, 1.217, 11.864], [5.375, 6.476, 6.176], [6.2, 9.499, 12.143], [8.534, 5.994, 7.672], [1.957, 9.413, 10.776], [9.028, 3.075, 6.415], [8.534, 2.418, 14.568], [9.928, 4.784, 9.571], [8.937, 9.77, 5.927], [9.166, 8.972, 13.98], [9.098, 7.178, 5.301], [3.725, 9.862, 5.321], [1.899, 6.135, 6.82], [8.771, 10.262, 9.95], [8.52, 4.809, 8.783], [6.363, 0.53, 11.604], [2.922, 4.879, 6.581], [5.168, 9.394, 5.945], [10.449, 7.977, 7.292], [8.759, 1.93, 16.108], [0.84, 8.941, 5.058], [6.757, 8.566, 9.274], [9.797, 2.273, 10.5], [10.015, 0.872, 16.168], [0.161, 3.664, 10.486], [6.382, 10.398, 5.512], [2.355, 1.893, 7.774], [2.579, 7.961, 10.395], [3.968, 2.347, 9.894], [7.711, 3.555, 13.735], [8.192, 1.866, 5.718], [3.8, 2.178, 11.529], [2.261, 3.598, 5.79], [1.712, 7.315, 9.177], [8.988, 4.465, 5.563], [9.639, 5.447, 12.842], [7.214, 5.209, 11.36], [3.833, 2.681, 23.223], [6.692, 0.783, 19.928], [2.544, 4.434, 23.593], [5.364, 7.892, 18.341], [1.167, 4.433, 22.124], [0.045, 9.683, 21.827], [7.825, 6.176, 21.633], [7.819, 9.678, 21.632], [5.996, 4.483, 16.486], [3.829, 9.681, 23.224], [7.546, 0.941, 16.565], [5.298, 6.182, 21.826], [4.983, 7.931, 23.645], [6.708, 4.463, 20.034], [2.571, 9.681, 21.641], [2.669, 5.91, 16.271], [4.764, 1.119, 16.05], [0.107, 4.371, 17.973], [6.335, 2.642, 18.269], [7.789, 7.93, 23.585], [3.979, 1.034, 19.26], [5.214, 7.524, 16.279], [1.166, 7.934, 22.125], [9.191, 7.917, 19.788], [2.538, 0.931, 23.595], [2.847, 9.75, 19.481], [9.599, 6.161, 18.031], [3.835, 6.181, 23.221], [3.637, 4.68, 15.01], [6.418, 4.432, 22.118], [1.182, 2.552, 18.04], [10.23, 7.934, 23.649], [4.985, 4.432, 23.646], [2.541, 7.934, 23.597], [9.049, 3.045, 17.287], [1.677, 6.663, 17.912], [9.078, 9.681, 23.216], [2.575, 6.185, 21.64], [0.047, 2.683, 21.827], [5.294, 9.683, 21.828], [3.914, 4.419, 19.92], [9.08, 2.682, 23.217], [5.595, 0.752, 17.934], [0.22, 0.784, 18.191], [4.981, 0.932, 23.648], [5.374, 4.479, 18.477], [7.788, 0.934, 23.581], [10.228, 0.932, 23.645], [0.125, 7.946, 18.259], [6.664, 7.968, 19.998], [7.791, 4.434, 23.594], [3.935, 7.962, 19.763], [6.411, 0.933, 22.116], [7.822, 2.69, 21.633], [8.005, 9.634, 19.556], [0.05, 6.184, 21.832], [10.232, 4.43, 23.647], [9.159, 4.263, 19.596], [1.164, 0.933, 22.123], [9.079, 6.18, 23.219], [1.852, 9.708, 13.464], [6.705, 9.43, 14.802], [6.414, 7.933, 22.115], [1.39, 7.961, 20.004], [2.75, 6.229, 19.584], [3.85, 3.296, 17.576], [1.454, 9.708, 18.045], [2.573, 2.679, 21.642], [8.18, 6.129, 19.545], [5.295, 2.683, 21.828], [7.941, 2.664, 19.521], [1.376, 4.556, 19.714], [4.065, 6.068, 17.952], [0.081, 8.419, 16.145], [8.522, 9.483, 15.975], [-0.002, 4.324, 12.011], [6.248, 6.842, 13.95], [8.104, 7.559, 16.219], [4.34, 9.391, 15.251], [0.684, 8.224, 14.309], [6.719, 6.292, 15.818], [8.664, 4.88, 14.098], [9.335, 9.609, 17.972], [2.759, 2.743, 19.378], [2.56, 7.464, 15.028], [4.19, 9.533, 17.724], [1.495, 0.897, 19.976], [1.075, 4.795, 16.292], [6.69, 6.209, 18.137], [9.212, 1.066, 19.505], [6.708, 9.484, 17.941], [4.768, 3.16, 15.618], [7.345, 8.358, 13.249], [0.122, 6.535, 13.457], [4.01, 5.668, 12.808]]}, "notes_on_the_results": {"known_limit": "Where our DFT code holds a lanthanide's 4f shell in the core, it uses pslibrary's PAW files with an added f projector. That projector was set by agreement with VASP, so a repeat in VASP isn't wholly independent. "}, "run_times": ["melt and quench of 2 cells with the learned potential PET-MAD, 64 runs (167 atoms): 2,138 to 7,939 s each on 4 vCPUs (AMD EPYC, Intel Xeon).", "r²SCAN relaxation in our DFT code, 128 runs (167 atoms): 136 to 1,283 s each on 16 vCPUs (AMD EPYC, Intel Xeon).", "HSE06 single point in our DFT code, 4 runs (167 atoms): 531 to 1,352 s each on 16 vCPUs (AMD EPYC, Intel Xeon)."]}